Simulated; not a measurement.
{"material": "amorphous SiO₂/largely crystalline HfO₂ with an oxide layer of 75% Ce and 25% Ac", "family": "dipole layers between amorphous silica and largely crystalline hafnia", "design": {"dopant": "Ac", "codopant": "Ce", "share": 75}, "added_cations_1e14_per_cm2": {"Ac": 1.81, "Ce": 5.44}, "method": "Learned potentials made this structure. NEP89 quenched the two films, and PET-MAD relaxed them, and then, with every mass set to 25 u, melted the middle of the stack at 5000 K, held it at 3200 K for 4.5 ps, cooled it to 1400 K in 9 ps and then to 100 K, and relaxed it. r²SCAN at 500 eV (PAW, Γ point, dipole correction) then relaxed it for up to 12 steps, towards 0.12 eV/Å. Atoms tagged 0 stayed where the potentials put them, and those tagged 2 moved as one body. The undoped stacks' and crystalline oxides' values were calculated beforehand in the DFT code, with the same PAW files. A threshold shift is the vacuum step of a blank, which is the same stack with a layer of HfO₂, less this stack's.", "check_against_measurements": "This method missed its check: for six elements, differences between mean shifts were 0.32 V off, where 0.25 was allowed and predicting no change gives 0.44. That supports a large change's direction, and not its size. The other quantities are unchecked. No measured shift was compared for Ac. No measured shift was compared for Ce.", "limits": "There is no silicon channel, gate metal or fixed charge, and the layer was put at the interface by hand. The potentials have no explicit long-range electrostatics. PET-MAD's energies favour large dipoles more than r²SCAN's do, so it probably exaggerates differences between layers. The slab's free faces can set its gap. The melt's height is fixed by an assumed volume for each oxide, which the added thickness mostly repeats.", "note": "This is one small glass. Its step scatters from glass to glass by 0.6 to 1.2 V, depending on the layer, so only the mean of many is a prediction. A state's shares are as the DFT code divides it among the atoms, and another division would give other shares.", "zero_of_the_shifts": "The blank only adds HfO₂ to HfO₂, which should shift nothing, yet its vacuum step lies 0.26 ± 0.05 V from that of the stack with no layer, for an unknown cause. So the zero of these shifts is unsure by about that much, and those from the blank were mostly more negative than the measured ones.", "threshold_shift_of_all_cells_V": {"mean": -0.595, "standard_error": 0.069, "cells": 121, "mean_from_the_stack_with_no_layer": -0.328}, "r2SCAN": {"vacuum_step_hafnia_less_silica_eV": -0.424, "slab_gap_eV": 0.961, "highest_filled_state_shares": {"Si": 0.0, "O": 0.96, "Hf": 0.04, "Ce": 0.0, "Ac": 0.0}, "lowest_empty_state_shares": {"Si": 0.0, "O": 0.03, "Hf": 0.0, "Ce": 0.97, "Ac": 0.0}, "threshold_shift_V": -1.718, "largest_force_left_eV_per_angstrom": 0.117, "dopants": {"Ac": {"effective_coordination_number": 6.92, "oxygen_bond_angstrom": 2.606, "share_of_its_oxygens_on_Si": 0.67, "share_of_its_oxygens_on_Hf": 0.4}, "Ce": {"effective_coordination_number": 4.89, "oxygen_bond_angstrom": 2.232, "share_of_its_oxygens_on_Si": 0.55, "share_of_its_oxygens_on_Hf": 0.48}}, "Si_O_Si_bridges": 37, "oxygens_on_one_Si": 22, "O_O_bonds": 0}, "structure_from_the_learned_potentials": {"cell_angstrom": [10.5, 10.5, 30.0], "elements": "Si Si O O O Si O Si Si O O Si O O Si O O O O O O Si O O Si Si Si Si O O O Si O O O O Si O Si O O O O O Si O O O Si O O Si O Si O O Si O O O Si O Si O O O O O Si O Si O Hf O Hf O O O O O O O O O Hf Hf Hf Hf O O O O O O O Hf Hf Hf O O O O O Hf Hf O O O O Hf O Hf O O O Hf O Hf Hf O Hf O O Hf O O O O Hf Hf Hf O Hf O O O O O Hf O Hf O O O Ce O O O O Ce O Ac O O O Ce Ce Ce O O Ce O O Ac O O O", "tags": "11010011101110000100101101000010011000100000001101111100010111110011101111111111112121212122211211222122222122221212212212121221212111212111122211111111111111111111111", "positions_angstrom": [[1.305, 2.516, 13.02], [5.737, 7.568, 9.667], [6.332, 1.3, 5.359], [5.166, 2.898, 13.24], [5.314, 8.679, 8.566], [4.929, 1.329, 6.213], [7.862, 3.585, 13.773], [8.333, 3.299, 10.648], [0.166, 9.065, 10.402], [9.841, 3.925, 7.086], [6.879, 3.393, 11.369], [2.424, 7.561, 14.049], [9.101, 1.873, 10.491], [1.359, 10.039, 5.606], [8.41, 9.022, 7.553], [3.289, 8.158, 5.786], [5.456, 6.79, 6.582], [9.338, 4.305, 11.4], [3.045, 9.826, 7.799], [9.927, 9.384, 7.124], [4.558, 6.588, 10.174], [8.284, 3.799, 7.548], [1.168, 2.058, 11.469], [9.77, 6.389, 17.258], [10.483, 0.13, 6.251], [1.593, 6.844, 11.42], [7.74, 1.018, 6.133], [6.879, 6.454, 7.277], [4.402, 2.863, 6.293], [0.426, 1.409, 7.121], [0.415, 0.113, 9.891], [3.821, 6.833, 6.565], [3.861, 0.31, 5.522], [6.334, 8.06, 14.036], [8.229, 6.314, 14.698], [8.003, 7.577, 6.948], [0.567, 2.962, 7.512], [3.082, 6.84, 8.043], [0.211, 1.723, 10.216], [7.867, 2.301, 7.12], [8.279, 9.181, 9.145], [9.19, 0.723, 5.38], [6.716, 6.516, 8.896], [3.444, 5.372, 5.938], [4.472, 10.071, 8.572], [1.948, 3.514, 6.938], [10.431, 2.262, 13.829], [4.243, 10.452, 10.12], [2.856, 9.693, 6.168], [7.403, 5.002, 17.291], [10.218, 9.046, 17.381], [3.427, 5.842, 9.252], [6.657, 8.2, 10.828], [7.004, 6.647, 13.65], [8.104, 3.951, 9.14], [0.556, 2.949, 9.13], [3.469, 4.04, 6.888], [1.518, 8.495, 11.168], [7.447, 10.14, 6.915], [3.192, 8.965, 13.838], [2.905, 1.348, 15.215], [2.616, 1.664, 13.556], [6.168, 5.964, 17.617], [9.263, 9.09, 11.364], [3.98, 4.497, 8.393], [5.157, 0.792, 7.746], [2.145, 5.821, 10.243], [7.865, 6.46, 12.254], [6.495, 3.762, 12.938], [7.414, 4.981, 6.852], [7.765, 9.473, 10.724], [10.368, 7.745, 9.481], [10.06, 9.279, 19.404], [1.626, 4.091, 13.29], [7.615, 3.874, 20.574], [0.482, 4.056, 19.221], [9.405, 0.613, 20.063], [7.948, 3.057, 18.804], [4.659, 4.482, 16.034], [8.836, 5.447, 19.885], [6.233, 0.835, 19.327], [9.449, 3.016, 21.065], [2.483, 9.546, 24.632], [6.022, 8.141, 20.965], [2.48, 2.862, 23.107], [4.296, 1.761, 20.299], [5.98, 8.111, 23.112], [2.655, 8.948, 19.301], [4.231, 6.707, 22.626], [1.267, 10.418, 19.659], [9.482, 9.542, 24.637], [7.73, 9.229, 22.82], [2.48, 1.486, 24.579], [9.492, 7.974, 20.921], [6.97, 0.143, 11.408], [4.233, 0.196, 24.204], [1.069, 7.334, 16.913], [7.723, 7.057, 20.451], [2.481, 6.736, 24.582], [0.731, 9.229, 22.817], [0.734, 6.708, 22.626], [6.892, 7.137, 18.588], [0.731, 3.979, 22.814], [5.981, 2.863, 23.107], [7.732, 0.195, 24.205], [2.478, 4.294, 24.633], [7.729, 6.709, 22.626], [9.824, 3.81, 15.987], [4.23, 1.458, 22.623], [7.731, 5.446, 24.206], [0.733, 1.457, 22.621], [9.481, 2.862, 23.106], [2.924, 5.186, 20.18], [5.982, 4.29, 24.636], [4.07, 10.284, 19.892], [4.23, 5.446, 24.208], [7.732, 1.458, 22.622], [5.854, 9.331, 19.188], [0.732, 5.445, 24.205], [9.481, 6.733, 24.58], [0.5, 2.025, 20.099], [4.231, 3.98, 22.819], [6.334, 5.516, 20.754], [9.481, 8.112, 23.111], [2.688, 7.769, 20.979], [4.234, 9.232, 22.816], [9.481, 1.482, 24.575], [1.996, 5.602, 17.349], [2.482, 8.112, 23.11], [4.448, 6.426, 20.442], [0.732, 0.196, 24.203], [5.953, 5.324, 13.356], [9.298, 4.511, 17.805], [0.989, 7.507, 14.835], [5.98, 9.54, 24.641], [5.894, 2.869, 20.997], [9.482, 4.292, 24.634], [2.394, 2.4, 20.922], [8.076, 1.054, 18.597], [5.782, 6.909, 16.374], [3.415, 4.211, 17.595], [5.982, 1.48, 24.574], [7.732, 3.98, 22.817], [5.978, 6.731, 24.582], [9.654, 4.684, 13.918], [4.934, 5.321, 18.488], [2.599, 6.678, 12.676], [0.973, 7.663, 19.089], [2.787, 2.863, 15.863], [3.726, 4.51, 14.288], [7.979, 9.308, 19.016], [8.098, 8.24, 16.463], [3.762, 2.582, 18.627], [1.606, 0.542, 15.743], [8.364, 0.562, 16.667], [8.985, 6.419, 10.544], [0.947, 5.815, 20.38], [4.493, 8.666, 15.834], [4.271, 0.502, 15.16], [2.645, 8.661, 17.227], [10.237, 1.49, 16.032], [3.407, 6.7, 15.042], [4.373, 7.844, 18.999], [4.707, 0.271, 12.4], [0.137, 6.399, 11.948], [5.896, 9.462, 17.179], [10.257, 1.942, 18.096]]}, "structure_after_r2SCAN": {"cell_angstrom": [10.5, 10.5, 30.0], "elements": "Si Si O O O Si O Si Si O O Si O O Si O O O O O O Si O O Si Si Si Si O O O Si O O O O Si O Si O O O O O Si O O O Si O O Si O Si O O Si O O O Si O Si O O O O O Si O Si O Hf O Hf O O O O O O O O O Hf Hf Hf Hf O O O O O O O Hf Hf Hf O O O O O Hf Hf O O O O Hf O Hf O O O Hf O Hf Hf O Hf O O Hf O O O O Hf Hf Hf O Hf O O O O O Hf O Hf O O O Ce O O O O Ce O Ac O O O Ce Ce Ce O O Ce O O Ac O O O", "tags": "11010011101110000100101101000010011000100000001101111100010111110011101111111111112121212122211211222122222122221212212212121221212111212111122211111111111111111111111", "positions_angstrom": [[1.571, 2.094, 12.938], [5.74, 7.583, 9.679], [6.332, 1.3, 5.359], [5.24, 2.686, 13.238], [5.314, 8.679, 8.566], [4.929, 1.329, 6.213], [7.976, 3.112, 13.695], [8.363, 3.145, 10.602], [0.214, 8.951, 10.326], [9.841, 3.925, 7.086], [6.915, 3.161, 11.315], [2.871, 7.396, 13.825], [9.188, 1.77, 10.38], [1.359, 10.039, 5.606], [8.41, 9.022, 7.553], [3.289, 8.158, 5.786], [5.456, 6.79, 6.582], [9.353, 4.111, 11.434], [3.045, 9.826, 7.799], [9.927, 9.384, 7.124], [4.556, 6.591, 10.167], [8.284, 3.799, 7.548], [1.367, 1.887, 11.34], [10.532, 5.749, 16.818], [10.483, 0.13, 6.251], [1.65, 6.724, 11.352], [7.74, 1.018, 6.133], [6.879, 6.454, 7.277], [4.402, 2.863, 6.293], [0.426, 1.409, 7.121], [0.454, -0.001, 9.817], [3.821, 6.833, 6.565], [3.861, 0.31, 5.522], [6.773, 7.759, 13.948], [8.655, 5.901, 14.22], [8.003, 7.577, 6.948], [0.567, 2.962, 7.512], [3.082, 6.84, 8.043], [0.307, 1.621, 10.147], [7.867, 2.301, 7.12], [8.279, 9.181, 9.145], [9.19, 0.723, 5.38], [6.716, 6.516, 8.896], [3.444, 5.372, 5.938], [4.472, 10.071, 8.572], [1.948, 3.514, 6.938], [10.69, 1.639, 13.649], [4.263, 10.468, 10.096], [2.856, 9.693, 6.168], [8.115, 4.465, 16.931], [10.911, 8.434, 17.192], [3.45, 5.829, 9.23], [6.548, 8.341, 10.845], [7.295, 6.328, 13.404], [8.104, 3.951, 9.14], [0.556, 2.949, 9.13], [3.469, 4.04, 6.888], [1.55, 8.359, 11.092], [7.447, 10.14, 6.915], [3.734, 8.714, 13.56], [3.369, 0.903, 15.119], [2.878, 1.261, 13.488], [6.847, 5.386, 17.309], [9.347, 8.9, 11.315], [3.98, 4.497, 8.393], [5.157, 0.792, 7.746], [2.125, 5.719, 10.138], [7.764, 6.388, 11.833], [6.599, 3.468, 12.914], [7.414, 4.981, 6.852], [7.86, 9.397, 10.733], [10.393, 7.665, 9.352], [10.826, 8.632, 19.181], [1.744, 3.664, 13.359], [8.408, 3.291, 20.338], [1.393, 3.502, 18.835], [10.191, -0.051, 19.911], [8.659, 2.478, 18.554], [5.146, 3.902, 15.993], [9.644, 4.857, 19.554], [7.003, 0.188, 19.184], [10.311, 2.44, 20.759], [3.311, 8.871, 24.357], [6.787, 7.476, 20.702], [3.308, 2.187, 22.832], [5.131, 1.101, 20.056], [6.808, 7.436, 22.837], [3.42, 8.304, 19.08], [5.059, 6.032, 22.351], [2.035, 9.777, 19.432], [10.31, 8.867, 24.362], [8.558, 8.554, 22.545], [3.308, 0.811, 24.304], [10.348, 7.254, 20.654], [7.285, 0.164, 11.442], [5.061, -0.478, 23.929], [1.81, 6.808, 16.606], [8.508, 6.483, 20.146], [3.309, 6.061, 24.307], [1.559, 8.554, 22.542], [1.562, 6.034, 22.35], [7.632, 6.529, 18.288], [1.559, 3.304, 22.539], [6.809, 2.188, 22.832], [8.56, -0.48, 23.93], [3.307, 3.619, 24.358], [8.557, 6.034, 22.351], [10.308, 3.081, 15.792], [5.058, 0.783, 22.348], [8.559, 4.771, 23.93], [1.561, 0.782, 22.346], [10.309, 2.187, 22.831], [3.676, 4.598, 19.671], [6.81, 3.616, 24.361], [4.826, 9.638, 19.646], [5.059, 4.771, 23.933], [8.56, 0.783, 22.347], [6.6, 8.695, 18.95], [1.56, 4.77, 23.93], [10.31, 6.058, 24.305], [1.316, 1.331, 19.858], [5.059, 3.305, 22.544], [7.156, 4.916, 20.466], [10.309, 7.437, 22.836], [3.449, 7.062, 20.716], [5.062, 8.557, 22.54], [10.309, 0.807, 24.3], [2.741, 4.983, 16.675], [3.31, 7.437, 22.835], [5.242, 5.798, 20.169], [1.56, -0.478, 23.928], [6.221, 5.048, 13.308], [9.973, 3.962, 17.548], [1.482, 7.414, 14.674], [6.808, 8.865, 24.366], [6.726, 2.252, 20.728], [10.31, 3.617, 24.359], [3.209, 1.783, 20.652], [8.842, 0.467, 18.498], [6.385, 6.347, 16.109], [3.995, 3.662, 17.688], [6.81, 0.805, 24.299], [8.56, 3.305, 22.542], [6.806, 6.056, 24.307], [9.863, 4.03, 13.858], [5.709, 4.721, 18.282], [2.741, 6.473, 12.5], [1.744, 6.968, 18.785], [3.158, 2.342, 15.863], [3.881, 4.193, 14.527], [8.736, 8.613, 18.911], [8.77, 7.664, 16.196], [4.594, 1.935, 18.392], [2.187, -0.059, 15.66], [8.998, -0.082, 16.582], [9.161, 6.196, 10.387], [1.631, 5.185, 20.147], [5.153, 8.278, 15.562], [4.783, 0.159, 15.011], [3.379, 8.125, 17.03], [10.798, 0.81, 15.845], [3.855, 6.492, 14.788], [5.131, 7.217, 18.757], [5.023, 0.135, 12.308], [0.197, 6.241, 11.841], [6.621, 8.895, 16.962], [10.954, 1.297, 17.93]]}, "run_times": ["melt and quench of 2 cells with the learned potential PET-MAD, 64 runs (167 atoms): 2,176 to 5,663 s each on 4 vCPUs (AMD EPYC, Intel Xeon).", "r²SCAN relaxation, 126 runs (167 atoms): 623 to 8,731 s each on 16 vCPUs (AMD EPYC, Intel Xeon).", "HSE06 single point, 4 runs (167 atoms): 1,169 to 1,828 s each on 16 vCPUs (AMD EPYC, Intel Xeon).", "r²SCAN relaxation, with no result as it passed its time limit: 21,604 s on 16 vCPUs (Intel Xeon)."]}